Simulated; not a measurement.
{"formula": "MgCu4ZnIn2", "space_group": "P4/mmm", "property": "Bader charges", "method": {"name": "r²SCAN, with Bader's analysis of the density", "program": "our DFT code", "known_error": "In our tests on over 100 crystals, our DFT code's and VASP's mean charges of an element differed by 0.01 e in the median, and by about 0.3 e at most, in perchlorates, where our DFT code's match a calculation with all the electrons."}, "notes": ["Sites are numbered by element in the order of the structure's list, and are given only where an element's atoms differ by 0.05 e or more.", "A Bader charge is not an oxidation state: in a salt it's usually smaller, and in an alloy it also counts how the atoms share the space.", "Our own script averages the atoms' charges, and gives any maximum of the density on a bond between two like atoms of a non-metal or metalloid to those atoms.", "Electrons between the atoms, as in an electride, count as an atom's unless the density has a maximum there."], "values": {"mean_charges_e": {"Mg": 1.59, "Cu": -0.45, "Zn": 0.21, "In": -0.01}, "charges_of_unlike_sites_e": {"In1": 0.08, "In2": -0.1}, "mean_basin_volumes_Å3": {"Mg": 5.7, "Cu": 15.8, "Zn": 13.4, "In": 19.2}}, "structure": {"cell": {"a": 4.385, "c": 6.263}, "sites": [["Mg", "1a", 0, 0, 0], ["Cu", "4i", 0, 0.5, 0.2627], ["Zn", "1d", 0.5, 0.5, 0.5], ["In", "1b", 0, 0, 0.5], ["In", "1c", 0.5, 0.5, 0]], "relaxed_in": "r²SCAN", "starting_structure": "a calculated one from the Open Quantum Materials Database"}, "ground_state": {"method": "r²SCAN", "program": "our DFT code", "energy_above_hull_meV_per_atom": 113, "magnetic_order": "none"}, "run_times": {"this_property": ["Our DFT code, r²SCAN single point with Bader charges (8 atoms, 720 k-points): 29 s on 4 vCPUs (Intel Xeon)."]}}